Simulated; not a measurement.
{"formula": "C7H8N2O2", "space_group": "Cc", "property": "band gap", "method": {"name": "HSE06, without phonons or spin–orbit coupling, but for the values that name the coupling", "program": "dft", "known_error": ""}, "notes": ["HSE06's band edges were sought on its k-mesh, at points where the ground state's bands lie at or near their edges, and where its own levels pointed to a narrower gap. So a place that symmetry doesn't fix is usually taken from those bands, and is only rough.", "Coordinates of k are in the reciprocal axes of the conventional cell."], "values": {"band_gap_eV": 2.71, "gap_type": "direct", "valence_top_at": "near k = (0.72, 0, −0.26)", "conduction_bottom_at": "near k = (0.72, 0, −0.26)", "least_direct_gap_eV": 2.71, "band_gap_with_spin_orbit_eV": 2.71}, "measured": ["Measured: optical gap 2.49 eV (powder, diffuse reflectance)."], "structure": {"cell": {"a": 10.573, "b": 11.379, "c": 7.262, "beta": 130.73}, "sites": [["C", "4a", 0, 0.0065, 0], ["C", "4a", 0.026, 0.1146, 0.5061], ["C", "4a", 0.1253, 0.0868, 0.0703], ["C", "4a", 0.1745, 0.1542, 0.5778], ["C", "4a", 0.2755, 0.0487, 0.1432], ["C", "4a", 0.3014, 0.0744, 0.6457], ["C", "4a", 0.4098, 0.1328, 0.2162], ["H", "4a", 0.0399, 0.4385, 0.263], ["H", "4a", 0.1034, 0.18, 0.0667], ["H", "4a", 0.1968, 0.2477, 0.5837], ["H", "4a", 0.3683, 0.2231, 0.1964], ["H", "4a", 0.4466, 0.1206, 0.1075], ["H", "4a", 0.4292, 0.325, 0.9563], ["H", "4a", 0.4538, 0.2009, 0.6868], ["H", "4a", 0.5232, 0.1192, 0.4058], ["O", "4a", 0.2354, 0.4742, 0.8573], ["O", "4a", 0.3232, 0.3456, 0.4247], ["N", "4a", 0.3464, 0.453, 0.4245], ["N", "4a", 0.4464, 0.1154, 0.7165]], "relaxed_in": "r²SCAN+rVV10", "starting_structure": "a measured one from the Crystallography Open Database"}, "ground_state": {"method": "r²SCAN+rVV10", "program": "dft", "energy_above_hull_meV_per_atom": 315, "band_gap_eV": 2.04, "magnetic_order": "none"}, "notes_on_the_results": {"notes": ["The conduction bands are as low at the zone-boundary point k = (0.5, 0.5, 0), to within 0.01 eV.", "Spin–orbit coupling doesn't change the gap in r²SCAN on this structure, and so is taken not to change HSE06's.", "The remaining notes are on the crystal's structure and ground state.", "Its volume ends 9% smaller than in the measured structure from which it began. The calculation leaves out thermal and zero-point expansion."]}, "run_times": {"this_property": ["HSE06 single point with band energies (38 atoms, 32 k-points, bands at 9 k-points): 65 s on 16 vCPUs (Intel Xeon).", "r²SCAN single point (38 atoms, 32 k-points): 21 s on 4 vCPUs (Intel Xeon).", "r²SCAN single point (38 atoms, 5×5×5 k-mesh): 38 s on 16 vCPUs (Intel Xeon).", "r²SCAN single point with band energies, 2 runs (38 atoms, 32 k-points): 18 s (bands at 74 k-points) and 19 s (bands at 53 k-points) on 16 vCPUs (Intel Xeon).", "r²SCAN+SOC single point with band energies (38 atoms, 32 k-points, with a search for the band edges over many further k-points): 84 s on 16 vCPUs (Intel Xeon).", "Together these used 61 vCPU-minutes.", "Of these, the runs added for a study of the band edges with spin–orbit coupling (methods run: r²SCAN, r²SCAN+SOC) used 44 vCPU-minutes.", "A calculation may also rest on runs that weren't added for it."]}}